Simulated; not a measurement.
{"formula": "Os", "space_group": "P6_3/mmc", "property": "relaxed structure and ground state", "method": {"name": "r²SCANh", "program": "dft", "in_general": "The crystal is relaxed with density functional theory in a plane-wave PAW code, using r²SCANh, a hybrid of r²SCAN with a tenth of exact exchange, with spin. DFT starts from a learned potential's guess (PET-MAD or PET-OMat) where that lies near the starting structure, and from the starting structure too where the guess goes far. A few collinear magnetic orders are tried wherever a moment survives, and the relaxation keeps the starting symmetry unless such an order lowers it. All this is at 0 K, for perfectly ordered crystals, without zero-point energy, spin–orbit coupling, a Hubbard U or long-range dispersion forces. Here r²SCAN relaxes each crystal first and searches its magnetic orders. r²SCANh then relaxes it again on a coarser k-mesh, and its energy is corrected to the usual mesh by the change that r²SCAN shows between the two. That leaves an error of about 2 meV per atom in an insulator, and up to 20 in a metal. Where both functionals give a crystal no moments and a gap of over 0.15 eV, and r²SCAN shows that the coarser mesh displaces its structure, that is corrected in the same way."}, "notes": ["r²SCANh began from r²SCAN's result, and ran on a coarser k-mesh. Its energy is corrected to the usual mesh by the change that r²SCAN shows between the two, which in a metal leaves it uncertain by 5 to 20 meV per atom."], "structure": {"cell": {"a": 2.731, "c": 4.294}, "sites": [["Os", "2c", "1/3", "2/3", 0.25]], "relaxed_in": "r²SCANh", "starting_structure": "a measured one from the Crystallography Open Database", "before_relaxation": {"space_group": "P6_3/mmc", "cell": {"a": 2.734, "c": 4.32}, "sites": [["Os", "2c", "1/3", "2/3", 0.25]]}}, "values": {"volume_Å3_per_atom": 13.87, "density_g_per_cm3": 22.77, "formation_energy_eV_per_atom": 0.0, "band_gap_eV": 0.0, "magnetic_order": "none"}, "measured": ["Measured at an unlisted temperature: a = 2.734 Å and c = 4.320 Å (Zapiski Vserossijskogo Mineralogicheskogo Obshchestva 127, 41, 1998; COD 9017843). The relaxed volume is 0.8% smaller."], "notes_on_the_results": {"notes": ["Relaxed Os: space group P6_3/mmc, 2 atoms in the primitive cell, 13.87 Å³ per atom, 22.77 g/cm³", "Neighbours: Os has 12 Os (6 at 2.66 and 6 at 2.73 Å) [anticuboctahedron].", "Formation energy: 0.000 eV per atom, from hcp Os (space group P6_3/mmc).", "Magnetism: no moments. No lower state with moments came from a search in r²SCAN, or from a start with high spins in r²SCANh.", "r²SCAN had relaxed the crystal to 14.01 Å³ per atom.", "Band gap (r²SCANh): none, so it is a metal."]}, "run_times": {"this_calculation": ["r²SCAN single point, 5 runs (2 atoms): from 2 s (1,764 k-points) to 16 s (2,250 k-points, spin-polarised, light settings) on 4 vCPUs (Intel Xeon), summing to 34 s.", "r²SCAN relaxation, 2 runs (2 atoms, 4 steps): 20 s (3,888 k-points) and 33 s (8,640 k-points) on 4 vCPUs (Intel Xeon).", "r²SCANh single point, 3 runs (2 atoms, 1,764 k-points): from 43 s to 1.8 min (spin-polarised) on 16 vCPUs (Intel Xeon), summing to 3.4 min.", "r²SCANh relaxation (2 atoms, 1,764 k-points, 5 steps): 1.9 min on 16 vCPUs (Intel Xeon).", "Together these used 90 vCPU-minutes."]}}